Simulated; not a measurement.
{"material": "amorphous SiO₂/largely crystalline HfO₂ with an oxide layer of 75% Ce and 25% Tc", "family": "dipole layers between amorphous silica and largely crystalline hafnia", "design": {"dopant": "Ce", "codopant": "Tc", "share": 25}, "added_cations_1e14_per_cm2": {"Ce": 5.44, "Tc": 1.81}, "method": "Learned potentials made this structure. NEP89 quenched the two films, and PET-MAD relaxed them, and then, with every mass set to 25 u, melted the middle of the stack at 5000 K, held it at 3200 K for 4.5 ps, cooled it to 1400 K in 9 ps and then to 100 K, and relaxed it. r²SCAN at 500 eV (PAW, Γ point, dipole correction) then relaxed it for up to 12 steps, towards 0.12 eV/Å. Atoms tagged 0 stayed where the potentials put them, and those tagged 2 moved as one body. The undoped stacks' and crystalline oxides' values were calculated beforehand in the DFT code, with the same PAW files. A threshold shift is the vacuum step of a blank, which is the same stack with a layer of HfO₂, less this stack's. In trials with Tc alone, no chain of bonds joined the silica to the hafnia in 8 of 11 cells. The shift of such a cell is that of two separate faces with the oxide between them, and not of a bonded gate stack.", "check_against_measurements": "This method missed its check: for six elements, differences between mean shifts were 0.32 V off, where 0.25 was allowed and predicting no change gives 0.44. That supports a large change's direction, and not its size. The other quantities are unchecked. No measured shift was compared for Ce. No measured shift was compared for Tc.", "limits": "There is no silicon channel, gate metal or fixed charge, and the layer was put at the interface by hand. The potentials have no explicit long-range electrostatics. PET-MAD's energies favour large dipoles more than r²SCAN's do, so it probably exaggerates differences between layers. The slab's free faces can set its gap. The melt's height is fixed by an assumed volume for each oxide, which the added thickness mostly repeats.", "note": "This is one small glass. Its step scatters from glass to glass by 0.6 to 1.2 V, depending on the layer, so only the mean of many is a prediction. A state's shares are as the DFT code divides it among the atoms, and another division would give other shares.", "zero_of_the_shifts": "The blank only adds HfO₂ to HfO₂, which should shift nothing, yet its vacuum step lies 0.26 ± 0.05 V from that of the stack with no layer, for an unknown cause. So the zero of these shifts is unsure by about that much, and those from the blank were mostly more negative than the measured ones.", "threshold_shift_of_all_cells_V": {"mean": -0.52, "standard_error": 0.061, "cells": 114, "mean_from_the_stack_with_no_layer": -0.253}, "r2SCAN": {"vacuum_step_hafnia_less_silica_eV": -0.894, "slab_gap_eV": 0.795, "highest_filled_state_shares": {"Si": 0.0, "O": 0.93, "Hf": 0.05, "Ce": 0.02, "Tc": 0.0}, "lowest_empty_state_shares": {"Si": 0.0, "O": 0.25, "Hf": 0.01, "Ce": 0.5, "Tc": 0.24}, "threshold_shift_V": -0.614, "largest_force_left_eV_per_angstrom": 1.533, "dopants": {"Ce": {"effective_coordination_number": 4.82, "oxygen_bond_angstrom": 2.221, "share_of_its_oxygens_on_Si": 0.4, "share_of_its_oxygens_on_Hf": 0.6}, "Tc": {"effective_coordination_number": 4.28, "oxygen_bond_angstrom": 1.772, "share_of_its_oxygens_on_Si": 0.0, "share_of_its_oxygens_on_Hf": 0.44}}, "Si_O_Si_bridges": 41, "oxygens_on_one_Si": 14, "O_O_bonds": 0}, "structure_from_the_learned_potentials": {"cell_angstrom": [10.5, 10.5, 30.0], "elements": "Si O O O O O O Si O Si O O Si O Si Si O O O O O O O Si O Si Si Si O Si O O Si O Si O O O Si Si O O O O O O Si Si O O O O O O Si Si O O O O O Si Si O O O O Si O Si O Si O Hf Hf O Hf Hf Hf O O Hf Hf O O Hf Hf O Hf O O O O O O O Hf O Hf Hf O O O Hf O O O O O O Hf O O Hf O O O Hf O O O Hf O O O Hf O Hf O O O O O O O Hf Hf O Hf Hf O O O O O Ce O O O O O Ce O O O O Ce O Ce Tc O O Tc O O O O O O Ce Ce", "tags": "000101010101000101100110101010011100000101101001111000110010110010111110122221212221221211212122211112212211221111111222222112211121212112212111111111111111111111111111111", "positions_angstrom": [[4.192, 7.309, 6.192], [10.113, 2.678, 6.868], [5.676, 0.878, 5.07], [4.792, 4.76, 11.83], [7.445, 2.252, 6.576], [8.047, 9.946, 16.602], [2.158, 2.069, 6.347], [4.986, 8.448, 12.019], [2.629, 6.923, 5.965], [0.378, 1.502, 17.787], [1.363, 6.406, 8.293], [6.535, 1.917, 12.625], [7.486, 5.762, 8.527], [6.693, 7.176, 8.414], [5.198, 10.013, 5.889], [8.7, 0.272, 9.666], [8.448, 8.192, 6.326], [7.776, 5.432, 10.07], [3.48, 5.518, 13.961], [10.499, 6.681, 5.925], [5.989, 3.708, 5.202], [3.712, 3.202, 10.06], [6.074, 4.806, 14.123], [3.377, 1.341, 7.142], [5.582, 8.638, 17.004], [1.363, 6.176, 6.665], [0.483, 0.574, 11.507], [5.959, 2.256, 5.952], [7.804, 0.314, 10.986], [1.162, 3.162, 7.028], [6.44, 9.789, 6.91], [10.426, 5.214, 10.23], [1.23, 6.104, 9.86], [8.772, 4.382, 12.158], [8.837, 1.728, 7.173], [5.156, 6.067, 5.833], [8.263, 9.516, 8.729], [6.666, 4.734, 7.573], [5.213, 7.354, 9.03], [0.287, 7.827, 11.903], [4.788, 8.552, 5.286], [3.233, 1.785, 16.209], [4.804, 5.786, 9.458], [4.737, 2.256, 7.053], [3.545, 8.908, 12.64], [1.644, 3.34, 8.584], [6.424, 5.077, 5.978], [7.082, 0.417, 12.421], [0.379, 9.463, 12.141], [3.193, 8.025, 15.221], [7.807, 2.971, 15.871], [8.926, 6.031, 7.843], [8.643, 1.626, 8.781], [3.774, 10.405, 6.558], [3.978, 4.776, 10.44], [9.072, 5.537, 11.074], [4.245, 7.67, 7.79], [7.83, 5.786, 5.478], [5.026, 8.246, 10.389], [1.404, 4.589, 6.342], [2.955, 8.266, 18.713], [4.921, 5.541, 13.245], [8.938, 6.659, 6.333], [8.978, 0.225, 6.561], [10.358, 1.233, 12.84], [2.813, 1.052, 8.64], [1.116, 7.569, 10.544], [2.42, 2.29, 9.634], [1.704, 1.557, 10.93], [3.282, 9.358, 14.23], [6.081, 9.594, 12.432], [8.029, 9.513, 7.118], [4.73, 4.249, 21.237], [9.653, 1.487, 24.503], [4.405, 9.32, 23.402], [0.907, 7.882, 24.926], [6.154, 1.485, 24.504], [2.666, 8.144, 20.626], [9.653, 6.736, 24.502], [8.7, 8.317, 14.533], [2.655, 8.204, 23.11], [7.903, 9.323, 23.405], [2.655, 6.733, 24.499], [2.819, 2.896, 20.118], [0.901, 5.441, 24.869], [0.904, 4.07, 23.4], [9.756, 6.997, 20.602], [7.899, 5.443, 24.875], [6.106, 10.207, 20.696], [0.92, 9.424, 21.158], [7.905, 2.636, 24.929], [0.887, 4.147, 21.353], [6.155, 2.956, 23.114], [8.716, 5.728, 14.34], [7.906, 7.885, 24.93], [4.404, 7.882, 24.928], [7.903, 4.073, 23.403], [7.031, 0.046, 18.86], [9.512, 0.055, 20.626], [1.878, 6.344, 14.76], [7.945, 6.787, 21.25], [2.654, 2.953, 23.108], [4.402, 2.632, 24.928], [3.849, 7.462, 17.164], [7.899, 0.194, 24.878], [9.642, 0.234, 22.918], [4.872, 3.047, 18.054], [7.771, 4.098, 21.309], [0.907, 2.632, 24.927], [2.65, 0.229, 22.917], [7.402, 8.678, 18.243], [1.286, 6.759, 20.941], [0.434, 5.156, 15.491], [6.321, 3.104, 20.314], [5.207, 1.483, 20.584], [5.417, 7.11, 12.88], [9.322, 7.074, 11.661], [0.905, 9.32, 23.401], [9.653, 8.208, 23.114], [6.15, 0.233, 22.918], [0.901, 0.191, 24.871], [4.404, 4.071, 23.401], [2.651, 5.479, 22.916], [4.222, 9.484, 21.25], [10.169, 1.146, 16.334], [6.154, 6.734, 24.502], [6.148, 5.482, 22.916], [6.07, 6.302, 20.904], [1.619, 0.769, 18.434], [5.099, 5.895, 17.009], [4.405, 0.191, 24.873], [1.859, 10.108, 14.414], [6.155, 8.207, 23.114], [0.185, 7.724, 15.796], [9.642, 5.483, 22.917], [8.027, 1.396, 17.255], [0.7, 5.104, 17.634], [9.654, 2.958, 23.114], [2.654, 1.484, 24.501], [2.705, 4.916, 20.724], [4.404, 5.44, 24.872], [0.394, 1.549, 20.89], [4.014, 6.682, 20.866], [7.909, 9.556, 21.378], [6.0, 1.099, 16.452], [10.226, 10.185, 14.485], [7.603, 7.314, 16.474], [4.64, 10.072, 14.712], [0.378, 3.142, 17.952], [2.498, 5.406, 10.562], [8.136, 1.627, 20.831], [6.586, 9.175, 15.112], [2.208, 5.176, 18.903], [10.237, 0.222, 10.117], [7.965, 0.165, 13.785], [7.452, 2.931, 18.546], [7.693, 3.405, 13.693], [2.262, 6.255, 16.747], [2.576, 1.056, 20.493], [9.21, 6.755, 15.578], [9.113, 5.687, 17.085], [9.219, 8.528, 19.326], [4.509, 1.553, 17.267], [6.176, 8.161, 19.762], [6.336, 5.125, 19.335], [0.93, 7.201, 13.228], [9.942, 5.469, 19.361], [9.539, 1.07, 18.703], [4.142, 0.36, 18.424], [9.663, 3.281, 20.395], [6.781, 4.819, 17.228]]}, "structure_after_r2SCAN": {"cell_angstrom": [10.5, 10.5, 30.0], "elements": "Si O O O O O O Si O Si O O Si O Si Si O O O O O O O Si O Si Si Si O Si O O Si O Si O O O Si Si O O O O O O Si Si O O O O O O Si Si O O O O O Si Si O O O O Si O Si O Si O Hf Hf O Hf Hf Hf O O Hf Hf O O Hf Hf O Hf O O O O O O O Hf O Hf Hf O O O Hf O O O O O O Hf O O Hf O O O Hf O O O Hf O O O Hf O Hf O O O O O O O Hf Hf O Hf Hf O O O O O Ce O O O O O Ce O O O O Ce O Ce Tc O O Tc O O O O O O Ce Ce", "tags": "000101010101000101100110101010011100000101101001111000110010110010111110122221212221221211212122211112212211221111111222222112211121212112212111111111111111111111111111111", "positions_angstrom": [[4.192, 7.309, 6.192], [10.113, 2.678, 6.868], [5.676, 0.878, 5.07], [4.676, 4.936, 11.963], [7.445, 2.252, 6.576], [8.286, 10.359, 16.24], [2.158, 2.069, 6.347], [4.946, 8.708, 11.881], [2.629, 6.923, 5.965], [0.376, 2.294, 17.37], [1.363, 6.406, 8.293], [6.461, 2.19, 12.126], [7.486, 5.762, 8.527], [6.693, 7.176, 8.414], [5.198, 10.013, 5.889], [8.786, 0.261, 9.609], [8.448, 8.192, 6.326], [7.77, 5.441, 10.076], [3.387, 5.949, 14.067], [10.499, 6.681, 5.925], [5.989, 3.708, 5.202], [3.683, 3.304, 10.115], [5.942, 5.212, 14.235], [3.377, 1.341, 7.142], [5.462, 9.421, 16.696], [1.363, 6.176, 6.665], [0.501, 0.645, 11.367], [5.959, 2.256, 5.952], [7.972, 0.305, 10.967], [1.162, 3.162, 7.028], [6.44, 9.789, 6.91], [10.419, 5.344, 10.291], [1.21, 6.229, 9.863], [8.759, 4.716, 12.299], [8.837, 1.728, 7.173], [5.156, 6.067, 5.833], [8.263, 9.516, 8.729], [6.666, 4.734, 7.573], [5.213, 7.354, 9.03], [0.21, 8.005, 11.737], [4.788, 8.552, 5.286], [3.211, 2.277, 15.217], [4.822, 5.822, 9.532], [4.737, 2.256, 7.053], [3.507, 9.284, 12.38], [1.644, 3.34, 8.584], [6.424, 5.077, 5.978], [7.038, 0.693, 12.195], [0.325, 9.612, 12.084], [3.216, 8.64, 14.97], [7.874, 3.473, 15.554], [8.926, 6.031, 7.843], [8.643, 1.626, 8.781], [3.774, 10.405, 6.558], [3.932, 4.878, 10.52], [9.044, 5.715, 11.07], [4.245, 7.67, 7.79], [7.83, 5.786, 5.478], [5.037, 8.368, 10.295], [1.404, 4.589, 6.342], [3.09, 9.31, 18.578], [4.782, 5.882, 13.292], [8.938, 6.659, 6.333], [8.978, 0.225, 6.561], [10.231, 1.436, 12.542], [2.813, 1.052, 8.64], [1.028, 7.759, 10.372], [2.458, 2.329, 9.621], [1.769, 1.59, 10.914], [3.218, 9.908, 13.901], [6.061, 9.848, 12.288], [8.029, 9.513, 7.118], [5.047, 4.823, 20.864], [9.955, 2.126, 24.138], [4.707, 9.959, 23.037], [1.209, 8.52, 24.562], [6.456, 2.124, 24.139], [2.957, 8.725, 20.427], [9.955, 7.375, 24.137], [8.442, 8.648, 14.137], [2.957, 8.842, 22.745], [8.205, 9.962, 23.04], [2.957, 7.372, 24.134], [3.179, 3.458, 19.666], [1.203, 6.079, 24.504], [1.206, 4.708, 23.036], [10.068, 7.733, 20.525], [8.201, 6.082, 24.511], [6.387, 10.661, 20.285], [1.086, 9.9, 20.85], [8.207, 3.274, 24.564], [1.23, 4.707, 20.984], [6.457, 3.594, 22.749], [8.502, 6.033, 14.661], [8.208, 8.523, 24.565], [4.706, 8.52, 24.563], [8.205, 4.712, 23.039], [7.275, 0.435, 18.444], [9.796, 0.654, 20.241], [1.81, 7.01, 14.667], [8.202, 7.44, 20.902], [2.956, 3.592, 22.744], [4.704, 3.271, 24.563], [3.767, 8.312, 17.02], [8.201, 0.832, 24.513], [9.944, 0.872, 22.554], [4.721, 3.885, 16.702], [8.026, 4.776, 20.917], [1.209, 3.27, 24.562], [2.952, 0.868, 22.552], [7.886, 9.037, 17.916], [1.623, 7.278, 20.544], [0.305, 5.94, 15.518], [6.6, 3.528, 20.03], [5.444, 1.912, 20.112], [5.293, 7.402, 12.811], [9.224, 7.302, 11.509], [1.207, 9.958, 23.036], [9.955, 8.846, 22.749], [6.452, 0.871, 22.553], [1.203, 0.829, 24.506], [4.706, 4.709, 23.036], [2.953, 6.118, 22.552], [4.562, 9.99, 20.926], [10.14, 1.87, 15.947], [6.456, 7.372, 24.138], [6.45, 6.121, 22.551], [6.389, 6.764, 20.484], [1.716, 1.601, 17.821], [4.883, 6.684, 16.925], [4.707, 0.829, 24.508], [1.787, 10.638, 14.026], [6.457, 8.845, 22.75], [0.181, 8.538, 15.127], [9.944, 6.122, 22.552], [8.024, 1.849, 16.964], [0.752, 5.961, 17.585], [9.956, 3.596, 22.749], [2.956, 2.122, 24.136], [3.022, 5.49, 20.3], [4.706, 6.078, 24.507], [0.714, 2.101, 20.402], [4.311, 7.242, 20.332], [8.199, 10.177, 21.02], [6.131, 1.66, 15.727], [10.125, 10.702, 14.338], [7.318, 7.815, 16.154], [4.536, 10.72, 14.327], [0.265, 3.911, 17.682], [2.483, 5.578, 10.598], [8.34, 2.284, 20.456], [6.429, 9.746, 14.926], [2.466, 5.658, 18.47], [10.358, 0.234, 9.941], [7.832, 0.711, 13.636], [7.144, 3.262, 18.096], [7.448, 3.614, 13.516], [1.979, 7.37, 16.714], [2.863, 1.608, 19.819], [9.151, 7.466, 15.324], [9.405, 7.465, 17.199], [9.581, 9.208, 19.103], [4.518, 2.231, 16.258], [6.517, 8.627, 19.328], [6.6, 5.626, 18.859], [0.939, 7.233, 12.92], [10.11, 6.14, 19.262], [9.64, 1.702, 18.331], [4.22, 1.312, 17.631], [9.958, 3.932, 20.109], [6.487, 5.451, 16.73]]}, "run_times": ["melt and quench of 2 cells with the learned potential PET-MAD, 64 runs (171 atoms): 2,659 to 7,281 s each on 4 vCPUs (AMD EPYC, Intel Xeon).", "r²SCAN relaxation, 127 runs (171 atoms): 703 to 15,956 s each on 16 vCPUs (AMD EPYC, Intel Xeon).", "HSE06 single point, 4 runs (171 atoms): 905 to 3,491 s each on 16 vCPUs (AMD EPYC, Intel Xeon).", "r²SCAN relaxation, with no result as it passed its time limit: 21,604 s on 16 vCPUs (AMD EPYC)."]}